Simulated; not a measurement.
{"formula": "MgHgSe2", "space_group": "P-4m2", "property": "point defect", "of": {"defect": "Li on Mg's site"}, "method": {"name": "r²SCAN+rVV10 supercell at one k-point, searched from several starting structures in PBEsol, corrected for its size, and set against HSE06's band edges", "program": "VASP 6.6.1, with our DFT code for the band edges and the permittivity, and pydefect 0.10.1 for the correction", "known_error": "Twenty-four acceptors' levels were 0.26 eV from measured ones on average, and mostly too deep; formation energies were 0.5 eV off for Schottky and Frenkel pairs, nearly all in halides, and a like calculation of neutral oxygen vacancies was 0.8 eV off."}, "notes": ["Charges from +1 to −1 were calculated, in a supercell of 48 atoms whose images lie 11.3 Å apart. There, at one mean-value k-point, away from Γ, VASP relaxed ten defect structures with PBEsol, and then, with r²SCAN+rVV10, the best at each charge that the defect held. A relaxation stops, often at its first step in the second functional, once it is predicted to gain under 4 meV more in the first or 8 meV in the second, and that gain is counted. One that runs out of steps may have up to 50 meV left. The size correction (after Kumagai and Oba) uses a static permittivity of 10.6 to 14.7 by axis.", "This Li has no valence electron left to give once the defect's charge is −1, so at +1 the further holes are on the host's atoms. Only the nearest neighbours are listed, so longer bonds may be left out.", "The remaining notes are on the crystal's structure and ground state.", "Without spin–orbit coupling, a narrow gap in r²SCAN+rVV10 of a compound of Sb, Te, Hg or Tl can be too wide as well as too narrow."], "caution": "Some of these results are doubtful; see the notes after them.", "values": {"host_band_gap_eV": 1.51, "stable_charges": [1, -1], "transition_levels": [{"charges": "+1/-1", "above_valence_band_eV": 0.25, "below_conduction_band_eV": 1.26}], "formation_energy_with_fermi_level_at_valence_band_top_eV": {"+1": 0.64, "-1": 1.15}, "formation_energy_with_fermi_level_in_mid_gap_eV": 0.4, "growth_for_these_energies": {"favours_the_defect": "most", "chemical_potentials_from_elements_at_0_K_eV": {"Li": -2.1, "Mg": -2.88}, "in_equilibrium_with": ["the phases into which the crystal would decompose, in its place", "solid MgSe from the Materials Project", "solid Li₂Se from the Materials Project", "solid MgSe₂ from the Materials Project"]}}, "structure": {"cell": {"a": 4.298, "c": 5.941}, "sites": [["Mg", "1a", 0, 0, 0], ["Hg", "1c", 0.5, 0.5, 0.5], ["Se", "2g", 0, 0.5, 0.2355]], "relaxed_in": "r²SCAN+rVV10", "starting_structure": "a guess, made by putting other elements into a structure that a learned potential had relaxed, and scaling its cell"}, "ground_state": {"method": "r²SCAN+rVV10", "program": "our DFT code", "energy_above_hull_meV_per_atom": 37, "magnetic_order": "none"}, "notes_on_the_results": {"notes": ["Aligned by the mean electrostatic potential, HSE06's valence-band top lies 0.28 eV below r²SCAN+rVV10's, and its conduction-band bottom 0.21 eV above r²SCAN+rVV10's, whose gap is 1.02 eV with the supercell's settings. These values leave out spin–orbit coupling, which narrows the ground state's gap by 0.10 eV. Unless it is said below, a deep level stays put while those edges move, so its depth changes by that edge's shift.", "The level (+1/−1) takes more than one electron at once (negative U), and there the charge 0 lies 0.20 eV higher by a hydrogen-like estimate.", "At a charge of −1, it has 4 Se at 2.49 Å, where Mg had 4 Se at 2.56 Å. At a charge of +1, it has 4 Se at 2.39 to 2.52 Å, where Mg had 4 Se at 2.56 Å, and lies 0.4 Å off the site, and 2 Se atoms have moved 0.8 to 0.9 Å off their sites, and two Se have formed a bond of 2.42 Å.", "These energies put the crystal 37 meV per atom above its competing phases of other formulas, so it is taken as level with them, which narrows the chemical potentials' range or fixes them.", "With the Fermi level less than 0.36 eV below the conduction-band bottom its energy is below zero, so it would form until it had pushed the Fermi level back.", "Another form of this crystal is 2 meV per atom lower, so this one may be unstable to a distortion that this supercell can't hold."]}, "run_times": {"this_property": ["Our DFT code, r²SCAN single point, 2 runs (4 atoms): 6 s (96 k-points) and 11 s (360 k-points) on 4 vCPUs (AMD EPYC).", "Our DFT code, r²SCAN single point with band energies, 2 runs (4 atoms, 96 k-points): 6 s (bands at 3 k-points) and 12 s (bands at 78 k-points) on 4 vCPUs (AMD EPYC).", "Our DFT code, HSE06 single point with band energies (4 atoms, 245 k-points, bands at 3 k-points): 43 s on 16 vCPUs (AMD EPYC).", "Our DFT code, r²SCAN single point with band energies (4 atoms, 245 k-points, bands at 4 k-points): 6 s on 4 vCPUs (AMD EPYC).", "Our DFT code, r²SCAN DFPT Γ-point phonons, permittivity and Born charges with their ground state (4 atoms, 192 k-points, 800-point k-mesh for the density and further k-points of its own for the field's response): 79 s on 4 vCPUs (AMD EPYC).", "Our DFT code, r²SCAN DFPT Γ-point phonons with their ground state (4 atoms, 768 k-points): 23 s on 16 vCPUs (AMD EPYC).", "pydefect, finite-size charge corrections, 9 runs: 2 to 3 s each on 4 vCPUs (AMD EPYC), summing to 19 s.", "Its runs, timed or not, include those on the perfect crystal, and any on an element, but not those behind its hull of competing phases."]}}